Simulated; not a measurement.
{"formula": "Ca2Ir2Ge", "space_group": "C2/c", "property": "Bader charges", "method": {"name": "r²SCAN, with Bader's analysis of the density", "program": "our DFT code", "known_error": "In our tests on over 100 crystals, our DFT code's and VASP's mean charges of an element differed by 0.01 e in the median, and by about 0.3 e at most, in perchlorates, where our DFT code's match a calculation with all the electrons."}, "notes": ["A Bader charge is not an oxidation state: in a salt it's usually smaller, and in an alloy it also counts how the atoms share the space.", "Our own script averages the atoms' charges, and gives any maximum of the density on a bond between two like atoms of a non-metal or metalloid to those atoms.", "Electrons between the atoms, as in an electride, count as an atom's unless the density has a maximum there.", "The values leave out spin–orbit coupling."], "structure": {"cell": {"a": 9.733, "b": 5.771, "c": 7.54, "beta": 101.5}, "sites": [["Ca", "8f", 0.1459, 0.1376, 0.1415], ["Ir", "8f", 0.1369, 0.3509, 0.5104], ["Ge", "4e", 0, 0.5815, 0.25]], "relaxed_in": "r²SCAN", "starting_structure": "a calculated one from the Open Quantum Materials Database"}, "values": {"mean_charges_e": {"Ca": 1.37, "Ir": -1.37, "Ge": -0.01}, "mean_basin_volumes_Å3": {"Ca": 13.8, "Ir": 28.2, "Ge": 19.9}}, "ground_state": {"method": "r²SCAN", "program": "our DFT code", "energy_above_hull_meV_per_atom": 0, "magnetic_order": "none"}, "run_times": {"this_property": ["Our DFT code, r²SCAN single point with Bader charges (10 atoms, 450 k-points): 16 s on 16 vCPUs (AMD EPYC)."]}}